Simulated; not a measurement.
{"formula": "PbO2", "space_group": "Pa-3", "property": "optical response and colour of a metal", "method": {"name": "r²SCAN", "program": "dft", "known_error": "In our tests on 21 metals, its reflectance near 633 nm missed the measured one by 4 percentage points in the median, but by 19 to 28 in copper, TiN and AuAl₂, and in an earlier test by 38 in VN."}, "notes": ["The spectrum is that of independent particles, without local fields or spin–orbit coupling. The free electrons' damping isn't calculated, but taken as 0.1 eV. The transitions between bands are smeared by 0.1 eV, and their lifetimes, which would smooth peaks and dips, are left out.", "A reflectance is a flat surface's at normal incidence, and the colour is that of its mirror reflection in daylight. They and ε are means over polarisations. The film is free-standing and has that mean ε, and the sunlight is AM1.5G. The sphere is far smaller than the wavelength, and a value for a range is a mean over photon energy."], "caution": "Some of these results are doubtful; see the notes after them.", "values": {"unscreened_plasma_energy_of_free_electrons_eV": null, "lowest_plasmon_eV": null, "interband_onset_eV": null, "reflectance_percent": {"450 nm": 22, "550 nm": 21, "633 nm": 21, "650 nm": 21}, "permittivity_at_633_nm": {"ε1": 6.4, "ε2": 2.7}, "interband_ε2": {"0.5 eV": 5.5, "0.75 eV": 5.9, "1 eV": 4.3, "1.25 eV": 4.1, "1.5 eV": 2.9, "2 eV": 2.7, "3 eV": 3.1, "5 eV": 6.6}, "colour_CIELAB": {"L*": 53, "a*": 0, "b*": -1, "C*": 1}, "sunlight_absorbed_by_an_opaque_piece_percent": 77, "daylight_through_a_10_nm_film_percent": 70, "absorption_of_a_small_sphere_in_water_um2_per_um3": {"400 to 700 nm": 7.1, "700 to 1350 nm": 4.8}, "mean_interband_ε2_from_800_to_2500_nm": 4.6}, "structure": {"cell": {"a": 5.367}, "sites": [["Pb", "4a", 0, 0, 0], ["O", "8c", 0.337, 0.337, 0.337]], "relaxed_in": "r²SCAN", "starting_structure": "a calculated one from the Materials Cloud three-dimensional crystals database, as copied in the data set Massive Atomic Diversity"}, "ground_state": {"method": "r²SCAN", "program": "dft", "energy_above_hull_meV_per_atom": 35, "magnetic_order": "none"}, "notes_on_the_results": {"notes": ["In this method it is a semimetal, whose few free carriers depend on how the Fermi level is smeared. Their plasma energy comes out about 0.4 eV, which is too rough to count as a value, and the plasmon gets none either.", "Up to 8 eV, the mean ε₂ of the transitions between bands has local peaks of 8.6 at 4.3 eV, 4.1 at 6.2 eV and 3.8 at 7.0 eV. It is already over 1 at 0.3 eV, the lowest energy that is looked at, so no onset is given.", "The absorption of a small sphere of it in water has no strong, clear peak between 0.5 and 5 eV, but rises to 47 μm² per μm³ by 5 eV. The sphere's plasmon needs ε₁ near −3.5 and a small ε₂.", "The remaining notes are on the crystal's structure and ground state.", "The crystal lies 35 meV per atom above another structure of this formula, a measured one (COD 9014175) in space group P4_2/mnm.", "The ground state's bands, in r²SCAN, touch or overlap only slightly, and that functional can close a real gap."]}, "run_times": {"this_property": ["r²SCAN single point with independent-particle optics (12 atoms, 432 k-points, 50 empty bands): 11 min on 4 vCPUs (Intel Xeon)."]}}